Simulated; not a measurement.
{"formula": "Zr4CuZn", "space_group": "I422", "property": "relaxed structure and formation energy", "method": {"name": "r²SCAN", "program": "dft", "known_error": "On alloys and other crystals with few anions or none in our tests, it missed measured formation enthalpies by 0.05 eV per atom and volumes by 1.5% on average. Its competing phases and elements may have used any of our builds. Put on one zero, their energies agreed within 0.13 meV per atom in nine of ten, but about one magnetic run in fifty ended in another state."}, "notes": ["A learned potential took the relaxation's first steps, and DFT finished it. No distortion of lower symmetry was looked for, except any that an order of spins or orbitals brings, so the crystal may be unstable against one.", "The hull is built from a list of measured and predicted phases of these elements, in the same method. Most of those were relaxed by a learned potential and then loosely by DFT, which in a few left the potential's cell as it was.", "In our tests the cohesive energies of 22 transition metals missed by 0.4 eV per atom on average, and a compound carries its elements' errors in proportion.", "The states at the Fermi level are averaged over about 0.1 eV.", "The formation energy is relative to ω-Zr (lower in r²SCAN than its usual form), fcc Cu and hcp Zn."], "caution": "Some of these results are doubtful; see the notes after them.", "values": {"formation_energy_eV_per_atom": -0.153, "energy_above_hull_meV_per_atom": 18, "cohesive_energy_eV_per_atom": 4.84, "band_gap_eV": 0.0, "states_at_fermi_level_per_eV_per_atom": 1.2, "unenhanced_sommerfeld_coefficient_mJ_per_K2_per_mol_of_atoms": 2.83, "density_g_per_cm3": 7.01, "volume_Å3_per_atom": 19.51, "magnetic_order": "none", "dimensions_of_bonding": 3, "is_polar": false, "nearest_neighbours_Å": {"Cu–Zn": 2.43, "Zr–Cu": 2.89}, "neighbours": {"Zr": "2 Cu at 2.89 Å, 2 Zn at 2.89 Å and 11 Zr (7 at 3.03 to 3.24 and 4 at 3.72 Å)", "Cu": "2 Zn at 2.43 Å (180° apart) and 8 Zr at 2.89 Å", "Zn": "2 Cu at 2.43 Å (180° apart) and 8 Zr at 2.89 Å"}, "lowest_mixture_of_other_formulas": [{"formula": "Zr2Cu", "space_group": "I4/mmm", "share_of_atoms": 0.5, "formation_energy_eV_per_atom": -0.128, "structure_is_from": "the Materials Project"}, {"formula": "ZrZn", "space_group": "Pm-3m", "share_of_atoms": 0.333, "formation_energy_eV_per_atom": -0.322, "structure_is_from": "the Materials Project"}, {"formula": "Zr", "share_of_atoms": 0.167}], "energy_above_that_mixture_meV_per_atom": 18}, "structure": {"cell": {"a": 6.939, "c": 4.862}, "sites": [["Zr", "8j", 0.3459, 0.8459, 0.25], ["Cu", "2a", 0, 0, 0], ["Zn", "2b", 0, 0, 0.5]], "relaxed_in": "r²SCAN", "before_relaxation": {"source": "a calculated one from the Alexandria database", "space_group": "I422", "cell": {"a": 6.953, "c": 4.914}, "sites": [["Zr", "8j", 0.3461, 0.8461, 0.25], ["Cu", "2a", 0, 0, 0], ["Zn", "2b", 0, 0, 0.5]]}}, "notes_on_the_results": {"notes": ["Another structure of this formula, one from OQMD in space group P4/mmm, lies 7 meV per atom below the crystal. That structure has a formation energy of −0.160 eV per atom and 19.9 Å³ per atom, and is listed with 6 atoms in its primitive cell. On its own mesh of k-points, that structure's gap is zero in r²SCAN.", "No lower state came from starting with parallel or opposed spins."]}, "run_times": {"relaxation_and_ground_state": ["The learned potential PET-MAD, first guess at the structure, which DFT may not use (6 atoms): 11 s on 4 vCPUs (AMD EPYC).", "r²SCAN single point, 17 runs: from 8 s (6 atoms, 7×7×7 k-mesh, light settings) to 38 s (12 atoms, 160 k-points, spin-polarised, light settings) on 4 vCPUs (AMD EPYC), summing to 5.8 min.", "r²SCAN relaxation, 2 runs (6 atoms): 12 s (320 k-points, 2 steps) and 17 s (7×7×7 k-mesh, 6 steps) on 4 vCPUs (AMD EPYC).", "r²SCAN single point with band energies (6 atoms, 360 k-points, bands at 195 k-points): 22 s on 4 vCPUs (AMD EPYC).", "Together these used 28 vCPU-minutes."]}}